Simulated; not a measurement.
{"formula": "TaB2", "space_group": "P6/mmm", "property": "dilute substitutional solute", "of": {"solute": "Mn"}, "method": {"name": "r²SCAN supercell, relaxed in a fixed cell and corrected for its strain", "program": "dft", "known_error": "In pure non-magnetic metals, plain r²SCAN missed 22 measured heats of solution by 0.13 eV on average and up to 0.5, 32 changes of volume by 0.6 Å³ and up to 3.8, with transition metals' the worst, and 18 bindings with a vacancy by 0.07 eV and up to 0.2, and all three heats at saturation were 0.3 to 0.7 eV too high; no compound was checked."}, "notes": ["One atom of Mn took the place of one of Ta or B in a supercell of 81 atoms that repeats every 9.3 Å, and the atoms were relaxed in the fixed cell. Each of two unlike sites was calculated.", "No site between the atoms was calculated. Each relaxation kept its starting symmetry, so a lower form with less would have been missed. Zero-point motion and the entropy of vibrations are left out.", "The values leave out spin–orbit coupling."], "values": {"replaces": "Ta", "heat_of_solution_from_its_element_eV": -0.67, "chemical_potential_of_the_replaced_atom_for_that_heat_from_its_element_eV": -1.32, "heat_of_solution_at_saturation_eV": -0.15, "change_of_volume_Å3_per_solute_atom": -1.3, "solute_moment_μB": 3.6}, "structure": {"cell": {"a": 3.09, "c": 3.306}, "sites": [["Ta", "1a", 0, 0, 0], ["B", "2d", "1/3", "2/3", 0.5]], "relaxed_in": "r²SCAN", "starting_structure": "a measured one from the Crystallography Open Database"}, "ground_state": {"method": "r²SCAN", "program": "dft", "energy_above_hull_meV_per_atom": 65, "magnetic_order": "none"}, "notes_on_the_results": {"notes": ["Its heat of solution on Ta is −0.67 eV, counted from antiferromagnetic δ-Mn (space group Im-3m, lower in r²SCAN than its usual form), so dissolving it gives off heat. That is for the growth of the host that favours the solute most, with a chemical potential, counted from the element at 0 K, of −1.32 eV for Ta, in equilibrium with solid Ta₅B₁₂ from our own calculations. It would be 1.07 eV on B, in the growth that favours each. At saturation the heat on Ta is −0.15 eV, with chemical potentials, counted from the elements at 0 K, of −0.52 eV for Mn and −1.32 eV for Ta, in equilibrium with solid Ta₅B₁₂ from our own calculations and solid TaMn₂B₄ from the Materials Project. That heat depends on how stable solid Ta₅B₁₂ really is, for which only a predicted structure was used. With little or no cost even then, it may dissolve far beyond the dilute limit, or form a compound that isn't listed. The host lies 65 meV per atom above its competing phases, which set the chemical potentials. Its own atoms' are on average that much higher, and one element's may be several times that, which would shift the heats.", "Relaxing moves the nearest atoms: 12 B by 0.02 Å inwards on average. By the cell's stress and the host's bulk modulus, each atom of Mn would shrink the crystal by 1.3 Å³, or 15% of a mean atom's volume. The Mn has a moment of 3.57 μB. A real solute's may fluctuate or be screened, which this calculation can't show, and its size and heat depend on it. The cell has a net moment of 3.99 μB, along the solute's."]}, "run_times": {"this_property": ["Choice of a supercell: 3 s on 16 vCPUs (AMD EPYC).", "r²SCAN single point, 3 runs (3 atoms, 7,938 k-points): 9 to 10 s each on 4 vCPUs, summing to 29 s.", "r²SCAN single point, 4 runs (81 atoms): from 35 s (3×3×3 k-mesh, spin-polarised) to 2.1 min (294 k-points) on 16 vCPUs (AMD EPYC), summing to 5.6 min.", "r²SCAN relaxation in a fixed cell, 7 runs (81 atoms, 3×3×3 k-mesh): from 24 s (5 steps) to 2.4 min (spin-polarised, 6 steps) on 16 vCPUs (AMD EPYC), summing to 7.0 min.", "Together these used 3.4 vCPU-hours.", "Its runs, timed or not, include those on the perfect crystal, but not any shared ones behind its elements' energies and its competing phases."]}}